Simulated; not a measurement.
{"material": "Mo₅Si₃ on 3C-SiC(110)", "family": "contacts to silicon carbide", "design": {"semiconductor": "3C-SiC", "face": "(110)", "contact": "Mo5Si3"}, "name": "Mo₅Si₃ on 3C-SiC(110)", "semiconductor": "3C-SiC", "semiconductor_face": "(110)", "contact": "Mo5Si3", "contact_structure": "relaxed from COD 1537674", "contact_space_group": "I4/mcm", "spin": "none, so any magnetic order is left out", "terminating_element": null, "segregated_element": null, "method": "Periodic cells of alternating semiconductor and contact, each with two interfaces and its own orientation of the contact, which takes the strain. The learned potential PET-MAD chose each cell's endings and arrangement. Our DFT code then relaxed all but the semiconductor's middle in r²SCAN (PAW, 480 eV). A barrier joins r²SCAN's Fermi level to the bulk's HSE06 band edges through the electrostatic potential in that middle, with spin–orbit coupling in the valence edge. It and the interface energy are means of the cell's two interfaces. The interface energy is against the bulk semiconductor and the strained contact, whose strain energy is the learned potential's, at the chemical potentials given, which are in the middle of any range that is left free, and against the pure element for any added atoms. That with no reservoir has each cell at the potentials that favour it least, of those that the two crystals allow. A relaxation has settled once its forces are under 0.12 eV/Å and the next step promises under 0.03 eV, or once they are under 0.35 eV/Å and two steps have gained under 0.03 eV.", "check_against_measurements": {"summary": "This method failed its comparison with measurements on such contacts. Against 8 published barriers of cleanly laid or reacted contacts on bare 6H-SiC, it was 0.39 eV off (root mean square), and 0.18 eV too high on average. Seven more, on oxygen-covered 3C-SiC, were 0.71 eV too low. Over all 15, the difference between two contacts was 0.51 eV off, which is worse than the 0.41 eV of predicting none, and had the right sign in only 12 of 23 pairs that differ by 0.2 eV or more. Most compounds, and interface energies, are unchecked. The calculated gaps are 0.11 to 0.14 eV under the measured ones in Hara's thesis (Kyoto University). So these values are this method's, and aren't known to be a real contact's.", "properties": {}}, "notes": ["with one cell, the barrier is that of the arrangement found, and another search could give a different one", "every interface is clean and at 0 K; the search lets the outer 3 to 4 Å of each crystal mix, which for a reactive metal can take up most or all of the contact, as that may be only 11 Å thick", "the search is short and can miss the lowest arrangement, and the barriers have no image lowering or band bending", "the k-mesh is shifted to leave out the zone's centre, so states at a band's very edge aren't sampled; a negative barrier means that the Fermi level lies in the band, and its size is rough", "VASP supplied the band edges' small steps from the k-mesh to the true extrema, and the spin–orbit shift"], "electron_barrier_eV": 0.66, "hole_barrier_eV": 1.56, "hse06_band_gap_eV": 2.22, "interface_energy_J_per_m2": 2.9, "interface_energy_with_no_reservoir_J_per_m2": 3.04, "values_are": "means over the cells", "cells_without_a_result": 0, "barrier_standard_error_eV": 0.27, "barrier_standard_error_is": "from the 0.27 eV by which such a contact's cells usually scatter", "chemical_potentials_against_the_elements_eV": {"Si": -0.36, "C": -0.36, "Mo": -0.43}, "cells": [{"contact_face": "(110)", "contact_strains_percent": [6.7, -5.9], "area_angstrom2": 67.0, "formula": "C70Mo48Si102", "electron_barrier_eV": 0.66, "hole_barrier_eV": 1.56, "interface_energy_J_per_m2": 2.9, "k_mesh": [4, 4, 1], "largest_force_eV_per_angstrom": 0.076, "relaxation_settled": true, "thickest_mixed_layer_angstrom": 0.0, "contact_atoms": 80, "contact_atoms_over_3.6_angstrom_from_the_semiconductors": 60, "structure_from_the_learned_potential": {"lattice_angstrom": [[-6.157, 4.354, 0.0], [-3.079, -8.707, 0.0], [-2.308, -0.008, 39.383]], "species": ["Mo", "Mo", "Mo", "Mo", "Si", "Si", "Mo", "Mo", "Mo", "Mo", "Si", "Si", "Si", "Si", "Mo", "Mo", "Si", "Mo", "Si", "Mo", "Si", "Si", "C", "C", "C", "C", "C", "Si", "Si", "Si", "Si", "C", "Si", "Si", "C", "Si", "C", "Si", "C", "C", "C", "Si", "Si", "C", "C", "C", "Si", "Si", "Si", "C", "C", "Si", "C", "C", "Si", "C", "Si", "C", "Si", "Si", "Si", "C", "Si", "C", "Si", "C", "Si", "C", "Si", "C", "Si", "C", "Si", "C", "Si", "C", "Si", "C", "Si", "C", "Si", "C", "Si", "C", "Si", "C", "Si", "C", "Si", "C", "Si", "C", "Si", "C", "Si", "C", "Si", "C", "Si", "C", "Si", "C", "Si", "C", "Si", "C", "Si", "C", "Si", "C", "Si", "C", "Si", "C", "Si", "C", "Si", "C", "Si", "C", "Si", "C", "Si", "C", "Si", "C", "Si", "C", "Si", "C", "Si", "C", "Si", "C", "Si", "C", "Si", "C", "Si", "C", "C", "C", "Si", "C", "Si", "C", "Si", "Si", "C", "Si", "Si", "Si", "Si", "C", "C", "C", "C", "C", "Si", "Si", "Mo", "Si", "Mo", "Si", "Mo", "Mo", "Si", "Si", "Si", "Si", "Mo", "Mo", "Mo", "Mo", "Si", "Si", "Mo", "Mo", "Mo", "Mo", "Mo", "Mo", "Mo", "Mo", "Si", "Si", "Si", "Si", "Mo", "Mo", "Mo", "Mo", "Si", "Si", "Mo", "Mo", "Mo", "Mo", "Si", "Si", "Si", "Si", "Mo", "Mo", "Mo", "Mo", "Si", "Si", "Mo", "Mo", "Mo", "Mo", "Mo", "Mo", "Mo", "Mo", "Si", "Si", "Si", "Si"], "cartesian_positions_angstrom": [[-7.134, -4.307, -16.529], [-0.609, -1.527, -16.514], [-2.141, -5.883, -16.512], [-5.584, 0.049, -16.491], [-4.615, -5.09, -15.555], [-3.17, -0.724, -15.492], [-3.925, -7.731, -15.51], [-5.356, -2.494, -15.479], [-2.441, -3.355, -15.421], [-3.735, 1.933, -15.423], [-5.47, 3.633, -14.314], [-6.903, -0.739, -14.304], [-6.143, 1.426, -14.29], [-7.64, -2.951, -14.259], [-6.094, -4.746, -13.593], [-3.145, -5.618, -13.574], [-2.237, 1.27, -13.51], [-1.71, -1.218, -13.495], [-4.018, -3.156, -13.492], [-4.46, -0.222, -13.306], [-4.659, 2.098, -11.612], [-7.625, -2.043, -11.607], [-6.22, 3.186, -11.597], [-6.023, -1.071, -11.588], [-6.241, -5.437, -11.534], [-3.07, -1.048, -11.527], [-3.068, -5.425, -11.488], [-4.669, -6.401, -11.45], [-4.562, -2.172, -11.432], [-1.556, -2.146, -11.312], [-3.082, -8.702, -10.123], [-7.7, -3.238, -10.1], [-6.193, -4.353, -10.042], [-6.112, -0.021, -10.035], [-4.61, -7.608, -10.02], [-3.074, 0.038, -10.019], [-4.619, 1.096, -9.988], [-3.087, -4.383, -9.979], [-4.619, -3.31, -9.97], [-1.543, -3.338, -9.951], [-6.155, 3.289, -8.512], [-7.698, -2.18, -8.495], [-4.623, 2.192, -8.473], [-3.075, -1.084, -8.478], [-6.155, -1.098, -8.477], [-6.163, -5.432, -8.476], [-4.623, -6.528, -8.46], [-4.616, -2.181, -8.452], [-1.53, -2.168, -8.444], [-3.081, -5.456, -8.448], [-7.694, -3.266, -6.95], [-3.079, -8.704, -6.95], [-4.623, 1.094, -6.932], [-4.623, -7.62, -6.93], [-6.156, -0.003, -6.933], [-1.536, -3.264, -6.921], [-6.156, -4.354, -6.933], [-4.613, -3.268, -6.92], [-3.084, 0.002, -6.931], [-3.075, -4.357, -6.919], [-4.618, -2.176, -5.384], [-6.157, -5.442, -5.391], [-4.62, 2.179, -5.39], [-6.158, -1.09, -5.392], [-1.538, -2.173, -5.384], [-3.077, -5.445, -5.386], [-4.618, -6.532, -5.387], [-3.08, -1.087, -5.39], [-7.696, -2.181, -5.396], [-6.158, 3.27, -5.399], [-3.079, 0.0, -3.848], [-4.618, -3.265, -3.848], [-6.157, -4.354, -3.848], [-4.618, 1.088, -3.848], [0.0, 0.0, -3.848], [-1.539, -3.265, -3.848], [-3.079, -4.354, -3.848], [-1.539, 1.088, -3.848], [-6.157, 0.0, -3.848], [-7.696, -3.265, -3.848], [-4.618, -6.531, -2.309], [-3.079, -1.088, -2.309], [-4.618, -2.177, -2.309], [-6.157, -5.442, -2.309], [-7.696, -2.177, -2.309], [-6.157, 3.265, -2.309], [-1.539, -2.177, -2.309], [-3.079, -5.442, -2.309], [-4.618, 2.177, -2.309], [-6.157, -1.088, -2.309], [-3.079, -4.354, -0.77], [-1.539, 1.088, -0.77], [-3.079, 0.0, -0.77], [-4.618, -3.265, -0.77], [-6.157, 0.0, -0.77], [-7.696, -3.265, -0.77], [0.0, 0.0, -0.77], [-1.539, -3.265, -0.77], [-6.157, -4.354, -0.77], [-4.618, 1.088, -0.77], [-1.539, -2.177, 0.77], [-3.079, -5.442, 0.77], [-4.618, -6.531, 0.77], [-3.079, -1.088, 0.77], [-4.618, 2.177, 0.77], [-6.157, -1.088, 0.77], [-7.696, -2.177, 0.77], [-6.157, 3.265, 0.77], [-4.618, -2.177, 0.77], [-6.157, -5.442, 0.77], [0.0, 0.0, 2.309], [-1.539, -3.265, 2.309], [-3.079, -4.354, 2.309], [-1.539, 1.088, 2.309], [-6.157, -4.354, 2.309], [-4.618, 1.088, 2.309], [-6.157, 0.0, 2.309], [-7.696, -3.265, 2.309], [-3.079, 0.0, 2.309], [-4.618, -3.265, 2.309], [-7.696, -2.177, 3.848], [-6.157, 3.265, 3.848], [-1.539, -2.177, 3.848], [-3.079, -5.442, 3.848], [-4.618, -2.177, 3.848], [-6.157, -5.442, 3.848], [-4.618, 2.177, 3.848], [-6.157, -1.088, 3.848], [-4.618, -6.531, 3.848], [-3.079, -1.088, 3.848], [-6.157, -0.001, 5.376], [-7.703, -3.257, 5.391], [-0.005, 0.013, 5.389], [-1.54, -3.276, 5.392], [-3.068, 0.011, 5.366], [-4.619, -3.282, 5.368], [-6.161, -4.353, 5.379], [-4.614, 1.093, 5.396], [-3.08, -4.362, 5.407], [-1.535, 1.113, 5.421], [-3.083, -1.162, 6.87], [-6.158, -1.136, 6.888], [-4.625, -2.208, 6.899], [-6.16, 3.272, 6.904], [-4.614, 2.214, 6.938], [-6.149, -5.433, 6.937], [-7.73, -2.178, 6.957], [-1.496, -2.199, 6.952], [-3.081, -5.418, 7.014], [-4.62, -6.527, 7.036], [-3.094, 0.033, 8.228], [-6.1, -0.001, 8.352], [-6.207, -4.226, 8.368], [-4.605, -3.249, 8.407], [-7.78, -3.262, 8.449], [-4.611, 1.125, 8.444], [-1.6, 1.01, 8.513], [-1.403, -3.253, 8.504], [-3.007, -4.224, 8.522], [-0.041, -0.079, 8.53], [-6.004, 1.956, 10.226], [-5.556, -0.986, 10.408], [-3.25, 0.958, 10.413], [-6.857, -5.266, 10.423], [-4.682, -3.442, 10.491], [-7.635, -2.577, 10.512], [-3.022, -5.131, 11.169], [-1.53, -0.752, 11.208], [-2.282, -2.919, 11.217], [-3.927, -7.254, 11.227], [-8.354, -4.601, 12.335], [-3.979, -1.178, 12.336], [-6.894, -0.323, 12.392], [-5.462, -5.558, 12.419], [-4.71, 1.449, 12.408], [-6.153, -2.918, 12.472], [-0.964, -2.134, 13.406], [-3.68, -3.71, 13.428], [-2.151, 0.646, 13.427], [-2.512, -6.486, 13.445], [-6.558, -4.012, 14.749], [-5.021, 0.345, 14.719], [-5.804, -1.836, 14.755], [-4.259, 2.512, 14.722], [-4.623, -5.838, 14.795], [-3.094, -1.482, 14.751], [-1.571, -4.356, 14.785], [-0.028, -0.012, 14.761], [-2.441, -6.515, 16.1], [-0.91, -2.153, 16.08], [-3.751, -3.678, 16.09], [-2.214, 0.662, 16.089], [-6.175, -2.928, 17.071], [-4.642, 1.431, 17.048], [-5.581, -5.534, 17.148], [-4.042, -1.172, 17.141], [-8.319, -4.673, 17.144], [-6.768, -0.314, 17.15], [-3.872, -7.275, 18.148], [-2.326, -2.921, 18.144], [-3.099, -5.096, 18.154], [-1.562, -0.745, 18.149], [-7.542, -2.488, 19.151], [-6.002, 1.852, 19.15], [-4.806, -3.351, 19.159], [-3.281, 0.999, 19.147], [-6.946, -5.1, 19.229], [-5.409, -0.751, 19.246], [-4.522, -5.859, 20.21], [-2.982, -1.517, 20.207], [-0.13, 0.011, 20.199], [-1.678, -4.331, 20.217], [-4.247, 2.516, 21.548], [-5.79, -1.834, 21.577], [-6.573, -4.015, 21.542], [-5.029, 0.333, 21.573], [-2.314, 0.688, 21.499], [-3.862, -3.661, 21.548], [-2.34, -6.535, 21.515], [-0.796, -2.192, 21.535]]}, "structure_relaxed_in_r2scan": {"lattice_angstrom": [[-6.157, 4.354, 0.0], [-3.079, -8.707, 0.0], [-2.293, -0.021, 39.35]], "species": ["Mo", "Mo", "Mo", "Mo", "Si", "Si", "Mo", "Mo", "Mo", "Mo", "Si", "Si", "Si", "Si", "Mo", "Mo", "Si", "Mo", "Si", "Mo", "Si", "Si", "C", "C", "C", "C", "C", "Si", "Si", "Si", "Si", "C", "Si", "Si", "C", "Si", "C", "Si", "C", "C", "C", "Si", "Si", "C", "C", "C", "Si", "Si", "Si", "C", "C", "Si", "C", "C", "Si", "C", "Si", "C", "Si", "Si", "Si", "C", "Si", "C", "Si", "C", "Si", "C", "Si", "C", "Si", "C", "Si", "C", "Si", "C", "Si", "C", "Si", "C", "Si", "C", "Si", "C", "Si", "C", "Si", "C", "Si", "C", "Si", "C", "Si", "C", "Si", "C", "Si", "C", "Si", "C", "Si", "C", "Si", "C", "Si", "C", "Si", "C", "Si", "C", "Si", "C", "Si", "C", "Si", "C", "Si", "C", "Si", "C", "Si", "C", "Si", "C", "Si", "C", "Si", "C", "Si", "C", "Si", "C", "Si", "C", "Si", "C", "Si", "C", "Si", "C", "C", "C", "Si", "C", "Si", "C", "Si", "Si", "C", "Si", "Si", "Si", "Si", "C", "C", "C", "C", "C", "Si", "Si", "Mo", "Si", "Mo", "Si", "Mo", "Mo", "Si", "Si", "Si", "Si", "Mo", "Mo", "Mo", "Mo", "Si", "Si", "Mo", "Mo", "Mo", "Mo", "Mo", "Mo", "Mo", "Mo", "Si", "Si", "Si", "Si", "Mo", "Mo", "Mo", "Mo", "Si", "Si", "Mo", "Mo", "Mo", "Mo", "Si", "Si", "Si", "Si", "Mo", "Mo", "Mo", "Mo", "Si", "Si", "Mo", "Mo", "Mo", "Mo", "Mo", "Mo", "Mo", "Mo", "Si", "Si", "Si", "Si"], "cartesian_positions_angstrom": [[-7.193, -4.268, -16.519], [-0.61, -1.524, -16.501], [-2.116, -5.871, -16.495], [-5.631, 0.095, -16.478], [-4.662, -5.069, -15.51], [-3.199, -0.711, -15.478], [-3.935, -7.704, -15.459], [-5.366, -2.459, -15.441], [-2.489, -3.327, -15.34], [-3.741, 1.943, -15.38], [-5.477, 3.656, -14.309], [-6.919, -0.711, -14.267], [-6.18, 1.458, -14.25], [-7.653, -2.926, -14.209], [-6.145, -4.733, -13.533], [-3.146, -5.602, -13.564], [-2.222, 1.348, -13.494], [-1.754, -1.146, -13.479], [-4.13, -3.207, -13.475], [-4.466, -0.207, -13.287], [-4.662, 2.084, -11.602], [-7.614, -2.05, -11.599], [-6.199, 3.199, -11.559], [-6.023, -1.062, -11.578], [-6.239, -5.44, -11.513], [-3.078, -1.08, -11.534], [-3.059, -5.443, -11.471], [-4.663, -6.407, -11.442], [-4.58, -2.189, -11.435], [-1.526, -2.164, -11.359], [-3.064, -8.694, -10.104], [-7.69, -3.23, -10.082], [-6.196, -4.349, -10.02], [-6.107, -0.022, -10.026], [-4.606, -7.619, -10.015], [-3.065, 0.023, -10.02], [-4.608, 1.084, -9.981], [-3.083, -4.378, -9.978], [-4.621, -3.315, -9.962], [-1.535, -3.337, -9.971], [-6.147, 3.284, -8.505], [-7.696, -2.174, -8.492], [-4.616, 2.184, -8.469], [-3.069, -1.093, -8.478], [-6.151, -1.098, -8.47], [-6.159, -5.437, -8.468], [-4.618, -6.527, -8.462], [-4.614, -2.183, -8.45], [-1.523, -2.168, -8.456], [-3.078, -5.453, -8.448], [-7.692, -3.267, -6.947], [-3.075, -8.706, -6.948], [-4.617, 1.089, -6.928], [-4.619, -7.622, -6.932], [-6.151, -0.003, -6.931], [-1.533, -3.266, -6.927], [-6.154, -4.355, -6.93], [-4.612, -3.268, -6.917], [-3.079, -0.002, -6.932], [-3.074, -4.356, -6.92], [-4.616, -2.177, -5.384], [-6.156, -5.442, -5.388], [-4.617, 2.176, -5.39], [-6.156, -1.089, -5.389], [-1.536, -2.174, -5.387], [-3.075, -5.445, -5.385], [-4.618, -6.532, -5.39], [-3.078, -1.088, -5.389], [-7.694, -2.18, -5.396], [-6.155, 3.269, -5.396], [-3.079, 0.0, -3.848], [-4.618, -3.265, -3.848], [-6.157, -4.354, -3.848], [-4.618, 1.088, -3.848], [0.0, 0.0, -3.848], [-1.539, -3.265, -3.848], [-3.079, -4.354, -3.848], [-1.539, 1.088, -3.848], [-6.157, 0.0, -3.848], [-7.696, -3.265, -3.848], [-4.618, -6.531, -2.309], [-3.079, -1.088, -2.309], [-4.618, -2.177, -2.309], [-6.157, -5.442, -2.309], [-7.696, -2.177, -2.309], [-6.157, 3.265, -2.309], [-1.539, -2.177, -2.309], [-3.079, -5.442, -2.309], [-4.618, 2.177, -2.309], [-6.157, -1.088, -2.309], [-3.079, -4.354, -0.77], [-1.539, 1.088, -0.77], [-3.079, 0.0, -0.77], [-4.618, -3.265, -0.77], [-6.157, 0.0, -0.77], [-7.696, -3.265, -0.77], [0.0, 0.0, -0.77], [-1.539, -3.265, -0.77], [-6.157, -4.354, -0.77], [-4.618, 1.088, -0.77], [-1.539, -2.177, 0.77], [-3.079, -5.442, 0.77], [-4.618, -6.531, 0.77], [-3.079, -1.088, 0.77], [-4.618, 2.177, 0.77], [-6.157, -1.088, 0.77], [-7.696, -2.177, 0.77], [-6.157, 3.265, 0.77], [-4.618, -2.177, 0.77], [-6.157, -5.442, 0.77], [0.0, 0.0, 2.309], [-1.539, -3.265, 2.309], [-3.079, -4.354, 2.309], [-1.539, 1.088, 2.309], [-6.157, -4.354, 2.309], [-4.618, 1.088, 2.309], [-6.157, 0.0, 2.309], [-7.696, -3.265, 2.309], [-3.079, 0.0, 2.309], [-4.618, -3.265, 2.309], [-7.696, -2.177, 3.848], [-6.157, 3.265, 3.848], [-1.539, -2.177, 3.848], [-3.079, -5.442, 3.848], [-4.618, -2.177, 3.848], [-6.157, -5.442, 3.848], [-4.618, 2.177, 3.848], [-6.157, -1.088, 3.848], [-4.618, -6.531, 3.848], [-3.079, -1.088, 3.848], [-6.156, -0.003, 5.375], [-7.7, -3.26, 5.387], [0.0, 0.008, 5.388], [-1.537, -3.273, 5.388], [-3.065, 0.01, 5.376], [-4.619, -3.278, 5.37], [-6.158, -4.351, 5.381], [-4.611, 1.087, 5.398], [-3.079, -4.354, 5.405], [-1.531, 1.108, 5.416], [-3.075, -1.161, 6.89], [-6.16, -1.139, 6.885], [-4.623, -2.202, 6.9], [-6.149, 3.26, 6.9], [-4.605, 2.201, 6.94], [-6.146, -5.442, 6.933], [-7.735, -2.175, 6.941], [-1.492, -2.2, 6.946], [-3.073, -5.41, 6.996], [-4.605, -6.519, 7.018], [-3.067, 0.011, 8.278], [-6.119, -0.013, 8.357], [-6.202, -4.234, 8.362], [-4.598, -3.269, 8.392], [-7.778, -3.266, 8.435], [-4.618, 1.097, 8.454], [-1.582, 1.02, 8.474], [-1.407, -3.244, 8.497], [-2.997, -4.231, 8.514], [-0.045, -0.093, 8.52], [-6.001, 1.958, 10.211], [-5.663, -1.032, 10.397], [-3.287, 1.024, 10.4], [-6.829, -5.192, 10.412], [-4.68, -3.431, 10.485], [-7.678, -2.565, 10.46], [-3.032, -5.112, 11.132], [-1.559, -0.729, 11.17], [-2.295, -2.898, 11.191], [-3.93, -7.239, 11.232], [-8.349, -4.598, 12.298], [-4.023, -1.167, 12.263], [-6.899, -0.292, 12.366], [-5.469, -5.537, 12.378], [-4.734, 1.452, 12.402], [-6.191, -2.905, 12.435], [-1.006, -2.096, 13.397], [-3.648, -3.705, 13.421], [-2.139, 0.638, 13.423], [-2.566, -6.46, 13.442], [-6.566, -3.992, 14.733], [-5.032, 0.359, 14.706], [-5.81, -1.826, 14.737], [-4.273, 2.532, 14.707], [-4.657, -5.82, 14.781], [-3.117, -1.47, 14.734], [-1.556, -4.341, 14.775], [-0.026, 0.001, 14.751], [-2.482, -6.485, 16.069], [-0.941, -2.123, 16.056], [-3.739, -3.676, 16.058], [-2.204, 0.661, 16.056], [-6.181, -2.911, 17.044], [-4.652, 1.442, 17.015], [-5.601, -5.517, 17.158], [-4.066, -1.16, 17.151], [-8.309, -4.657, 17.149], [-6.768, -0.302, 17.167], [-3.884, -7.262, 18.132], [-2.334, -2.909, 18.131], [-3.108, -5.085, 18.145], [-1.572, -0.733, 18.14], [-7.543, -2.478, 19.113], [-5.995, 1.871, 19.122], [-4.821, -3.338, 19.132], [-3.305, 1.014, 19.112], [-6.949, -5.083, 19.237], [-5.42, -0.741, 19.255], [-4.504, -5.86, 20.218], [-2.968, -1.517, 20.218], [-0.167, 0.038, 20.203], [-1.712, -4.302, 20.222], [-4.25, 2.532, 21.541], [-5.796, -1.823, 21.57], [-6.574, -4.007, 21.541], [-5.042, 0.352, 21.564], [-2.342, 0.705, 21.488], [-3.884, -3.652, 21.545], [-2.318, -6.525, 21.502], [-0.792, -2.176, 21.522]]}}], "notes_on_the_results": {"notes": ["the search could add or remove atoms at the chemical potentials given, as if from a reservoir, and the interface energy includes what that gained; had the two crystals been their only source, with pure elements left over, the same cells would give 3.04 J/m², or less if those elements reacted in turn"]}, "run_times": ["structure search with the learned potential PET-MAD (220 atoms): 1,427 s on 16 vCPUs (AMD EPYC).", "r²SCAN relaxation in our DFT code (220 atoms): 338 s on 16 vCPUs (Intel Xeon).", "r²SCAN single point in our DFT code (220 atoms): 1,307 s on 16 vCPUs (Intel Xeon)."]}